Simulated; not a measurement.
{"formula": "Ba4NS", "space_group": "C2/m", "property": "magnetic ground state among collinear orders", "method": {"name": "r²SCAN+rVV10", "program": "dft", "known_error": "On metals with no moment on V to Ni or in an f shell in our tests, it told rightly whether a magnet has a net moment or is an antiferromagnet in 4 of 7, gave moments to 7 of 18 that have no magnetic order, and made weak magnets' moments several times too large. Its competing phases and elements may have used any of our builds. Put on one zero, their energies agreed within 0.13 meV per atom in nine of ten, but about one magnetic run in fifty ended in another state."}, "notes": ["The polarisation is averaged over about 0.1 eV."], "caution": "Some of these results are doubtful; see the notes after them.", "structure": {"cell": {"a": 15.407, "b": 4.163, "c": 7.499, "beta": 101.66}, "sites": [["Ba", "4i", 0.1101, 0, 0.7556], ["Ba", "4i", 0.3966, 0, 0.8117], ["N", "2a", 0, 0, 0], ["S", "2d", 0, 0.5, 0.5]], "relaxed_in": "r²SCAN+rVV10", "starting_structure": "a calculated one from the Alexandria database"}, "values": {"magnetic_order": "ferromagnetic", "kind_of_order_is_decided_in_this_method": false, "net_moment_μB_per_formula_unit": 0.55, "magnetisation_T": 0.027, "spin_polarisation_at_fermi_level_percent": 21, "list_of_orders": [{"order": "parallel spins", "energy_meV_per_magnetic_atom": 0}, {"order": "no moments", "energy_meV_per_magnetic_atom": 8.2}]}, "ground_state": {"method": "r²SCAN+rVV10", "program": "dft", "energy_above_hull_meV_per_atom": 93}, "notes_on_the_results": {"notes": ["By their coarse meshes of k-points, the list's energies can be several meV off.", "In a separate calculation of its elastic constants at 0 K, a strain lowered the structure's energy, so it came out mechanically unstable. These values are for it undistorted.", "The magnetic order is undecided, since no order with opposed spins was tried. The values are for parallel spins. The moment lies between the atoms. DFT often gives a metal weak moments that the real one lacks, so this one's may not be real.", "This is the lowest state found from two collinear starts. The list's distances and energies, per magnetic atom, are from rougher runs with fewer k-points, on the structure relaxed from parallel spins. With the two compared states relaxed and with the full k-points, the best other state lies 8.8 meV per magnetic atom higher. Most of the moment lies outside the spheres of the atoms that count as magnetic, so these energies aren't couplings between those atoms' spins. The atoms that count as magnetic here are half of the Ba and all of the N."]}}